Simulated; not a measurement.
{"formula": "AgBiCr2O8", "space_group": "P-3m1", "property": "effective masses", "method": {"name": "r²SCAN without spin–orbit coupling or phonons, as the bare bands' conductivity masses, averaged over each edge's carriers at 300 K", "program": "The DFT code and BoltzTraP2 26.3.1"}, "notes": ["A carrier's mass is the harmonic mean over directions.", "The distance to the next band is the least at one k-point, among the states within 0.1 eV of the edge.", "Spin–orbit coupling on its heavy atoms can change the masses markedly.", "The remaining notes are on the crystal's structure and ground state.", "The gap in r²SCAN is typically 20 to 30% too narrow, by our tests.", "With spin–orbit coupling a gap in r²SCAN is usually too narrow, so it needn't be nearer the real one than the gap without."], "caution": "Some of these results are doubtful; see the notes after them.", "values": {"electron_mass_mₑ": 2.2, "electron_masses_by_direction_mₑ": {"in the ab plane": 2.2, "along c": 2.2}, "electron_density_of_states_mass_mₑ": 4.2, "effective_density_of_conduction_states_at_300_K_per_cm3": 2.2e+20, "conduction_bottom_at": "L", "distance_to_the_next_conduction_band_eV": 0.12, "hole_mass_mₑ": 14, "hole_masses_by_direction_mₑ": {"in the ab plane": 29, "along c": 7.0}, "hole_density_of_states_mass_mₑ": 18, "effective_density_of_valence_states_at_300_K_per_cm3": 2e+21, "valence_top_at": "Γ", "distance_to_the_next_valence_band_eV": 0.0}, "structure": {"cell": {"a": 5.76, "c": 6.642}, "sites": [["Ag", "1a", 0, 0, 0], ["Bi", "1b", 0, 0, 0.5], ["Cr", "2d", "1/3", "2/3", 0.1905], ["O", "2d", "1/3", "2/3", 0.9528], ["O", "6i", 0.1745, 0.8255, 0.2702]], "relaxed_in": "r²SCAN", "starting_structure": "a calculated one from the Alexandria database"}, "ground_state": {"method": "r²SCAN", "program": "dft", "energy_above_hull_meV_per_atom": 53, "magnetic_order": "none"}, "notes_on_the_results": {"notes": ["Two bands meet at the valence top, to within 5 meV.", "With spin–orbit coupling the conduction bottom is at H, so the electrons' masses may differ from these.", "The remaining notes are on the crystal's structure and ground state.", "The crystal lies 53 meV per atom above another structure of this formula, a measured one (COD 2105338) in space group I-4."], "on_the_method": {"known_error": "We have no test on bands as narrow as its holes', whose masses depend strongly on the functional, and whose real carriers often hop as small polarons."}}, "run_times": {"this_property": ["r²SCAN single point with band energies (12 atoms, 4×4×4 k-mesh, bands at 44 k-points): 14 s on 4 vCPUs (AMD EPYC).", "r²SCAN single point with band energies, 3 runs (12 atoms, 4×4×4 k-mesh): from 10 s (bands at 184 k-points) to 18 s (bands at 320 k-points) on 16 vCPUs (AMD EPYC), summing to 45 s.", "BoltzTraP2, band interpolation and Boltzmann transport (12 atoms, 5 bands, 188 irreducible k-points): 6 s on 4 vCPUs (AMD EPYC).", "Together these used 13 vCPU-minutes."]}}